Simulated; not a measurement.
{"formula": "Y2SiO5", "space_group": "C2/c", "property": "the electronic and static permittivities, Born charges and optical vibrations at Γ", "method": {"name": "the dielectric response, starting from the crystal as relaxed in BLYP", "program": "our DFT code", "run_in": "BLYP", "as_run": ["Our DFT code calculated the response to a field and the vibrations at Γ by perturbation theory in BLYP, for the relaxed crystal."], "by_quantity": ["birefringence: BLYP, of the electrons alone, at long wavelengths; in size", "refractive index: BLYP, of the electrons alone, at long wavelengths"], "in_general": "Perturbation theory gives the electronic permittivity and, except in most magnets, the Born charges. Where it can't take the ground state's functional, another stands in. Harmonic vibrations give the ions' part. Against measurements, r²SCAN's electronic permittivity was typically 5% off (HSE06's 2%), at worst 31% high or 66% low, and the top frequency 3%. Across 120 crystals, r²SCAN's static permittivity was typically 4% off below 20, and 21% above. Our DFT code gives the electrons' response and force constants. A repeat uses VASP. Our own scripts take slopes where runs give only forces or Berry phases, impose symmetry and sum rules, find the modes, and apply Gonze and Lee's formulas."}, "notes": ["Our DFT code calculated the response to a field and the vibrations at Γ by perturbation theory in BLYP, for the relaxed crystal."], "values": {"electronic_permittivity": 3.4, "static_permittivity": 12.2, "refractive_index": 1.843, "birefringence": 0.025, "lowest_optical_vibration_at_Γ_in_cm⁻¹": 78, "highest_vibration_at_Γ_without_the_longitudinal_shift_in_cm⁻¹": 929, "highest_vibration_at_Γ_with_the_longitudinal_shift_in_cm⁻¹": 977}, "structure": {"cell": {"a": 14.589, "b": 6.884, "c": 10.66, "beta": 121.89}, "sites": [["Y", "8f", 0.0394, 0.2446, 0.4736], ["Y", "8f", 0.1439, 0.1127, 0.8405], ["Si", "8f", 0.1816, 0.4096, 0.3048], ["O", "8f", 0.0153, 0.0916, 0.8938], ["O", "8f", 0.0906, 0.4829, 0.1365], ["O", "8f", 0.124, 0.2196, 0.3322], ["O", "8f", 0.2038, 0.1486, 0.6794], ["O", "8f", 0.2022, 0.4224, 0.9266]], "relaxed_in": "BLYP", "starting_structure": "a measured one from the Crystallography Open Database"}, "notes_on_the_results": {"notes": ["Electronic permittivity ε∞, with the ions held: 3.37 along b, and from 3.37 to 3.46 in the plane of a and c, with a mean of 3.40. Well below the gap and above the vibrations, the mean gives a refractive index of 1.843, and the birefringence is 0.025.", "Born charges in e, as means over directions, with their range over an element's sites: Y +3.70 to +3.73, Si +3.29, O −2.35 to −2.06.", "Static permittivity, with the ions free and the cell held: 11.9 along b, and from 10.2 to 14.3 in the plane of a and c, with a mean of 12.2. Of the 8.75 that the ions add to the mean, 1.33 comes from the vibration at 181 cm⁻¹ (kinetic energy 70% O and 22% Y). The lowest vibration that adds 0.1 or more is at 104 cm⁻¹ (82% Y and 16% O), and adds 0.33. The polar vibrations' mean frequency, weighted by what each adds and taken over inverse squares, is 204 cm⁻¹. That leaves out those under 104 cm⁻¹, which together add only 0.07.", "Optical vibrations at Γ, without the longitudinal shift, run from 78 to 929 cm⁻¹, and number 93. The lowest one's kinetic energy is 63% Y and 33% O, and the highest one's 59% O and 41% Si. With the field that a long polar wave brings, the highest frequency in any direction is 977 cm⁻¹."]}, "run_times": {"this_calculation": ["Our DFT code, BLYP DFPT Γ-point phonons, permittivity and Born charges with their ground state (32 atoms, 24 k-points, 96-point k-mesh for the field's response in a reduced basis): 11 min on 16 vCPUs (Intel Xeon)."]}}